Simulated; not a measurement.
{"formula": "CuZnF4", "space_group": "C2/c", "property": "a calculation that gave no result", "of": {"calculation": "magnetocrystalline anisotropy", "settings": {"functional": "r2SCAN", "self-consistent": false}}, "method": {"name": "magnetocrystalline anisotropy, for the crystal as relaxed in r²SCAN+U (U = 3 eV on Cu)", "program": "dft"}, "notes": ["The remaining notes are on the crystal's structure and ground state.", "In our tests on five chlorides and bromides, the gap in r²SCAN with a U was up to 1.5 eV too narrow. We have tested no fluoride, whose gap may be several eV too narrow.", "r²SCAN+U can choose the wrong magnetic order, or give one to a crystal that really has none."], "structure": {"cell": {"a": 10.909, "b": 5.51, "c": 4.904, "beta": 112.86}, "sites": [["Cu", "4c", 0.25, 0.25, 0], ["Zn", "4e", 0, 0.1983, 0.25], ["F", "8f", 0.1077, 0.1052, 0.6779], ["F", "8f", 0.1357, 0.3842, 0.1736]], "relaxed_in": "r²SCAN+U (U = 3 eV on Cu)", "starting_structure": "a calculated one from the Alexandria database"}, "ground_state": {"method": "r²SCAN+U", "program": "dft", "energy_above_hull_meV_per_atom": 34, "magnetic_order": "antiferromagnetic"}, "notes_on_the_results": {"notes": ["The anisotropy is not settled, since second variation couldn't be solved, and self-consistent runs alone aren't made for an order of so low a symmetry. The finest k-mesh has 36 points, with a smearing of 0.05 eV."]}, "run_times": {"this_calculation": ["r²SCAN single point with force-theorem magnetic anisotropy, stopped by an error (24 atoms, 36 k-points, spin-polarised): 32 s on 16 vCPUs (AMD EPYC).", "r²SCAN single point (24 atoms, 36 k-points, spin-polarised): 72 s on 4 vCPUs (AMD EPYC).", "pymatgen, Ewald sums of magnetic dipoles: 1 s on 4 vCPUs (Intel Xeon).", "Together these used 13 vCPU-minutes."]}}